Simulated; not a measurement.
{"formula": "Ag25Bi3O18", "space_group": "P-3", "property": "Bader charges", "method": {"name": "r²SCAN, with Bader's analysis of the density", "program": "our DFT code", "known_error": "In our tests on over 100 crystals, our DFT code's and VASP's mean charges of an element differed by 0.01 e in the median, and by about 0.3 e at most, in perchlorates, where our DFT code's match a calculation with all the electrons."}, "notes": ["Sites are numbered by element in the order of the structure's list, and are given only where an element's atoms differ by 0.05 e or more.", "A Bader charge is not an oxidation state: in a salt it's usually smaller, and in an alloy it also counts how the atoms share the space.", "Our own script averages the atoms' charges, and gives any maximum of the density on a bond between two like atoms of a non-metal or metalloid to those atoms.", "The values leave out spin–orbit coupling.", "The remaining notes are on the crystal's structure and ground state.", "r²SCAN puts Cu's and Ag's filled d levels too high, so such a compound's gap is typically 0.8 to 1.5 eV too narrow, and can close."], "caution": "The crystal's structure or ground state is in some doubt; see the notes after the results.", "values": {"mean_charges_e": {"Ag": 0.51, "Bi": 2.16, "O": -1.06}, "charges_of_unlike_sites_e": {"Ag1": 0.6, "Ag2": 0.47, "Ag3": 0.49, "Ag4": 0.51, "Ag5": 0.52, "Ag6": 0.51, "Bi1": 2.46, "Bi2": 2.01}, "mean_basin_volumes_Å3": {"Ag": 18.7, "Bi": 15.8, "O": 11.9}}, "structure": {"cell": {"a": 11.59, "c": 6.276}, "sites": [["Ag", "1a", 0, 0, 0], ["Ag", "3e", 0.5, 0, 0], ["Ag", "3f", 0.5, 0, 0.5], ["Ag", "6g", 0.0186, 0.2676, 0.1551], ["Ag", "6g", 0.0501, 0.7439, 0.3382], ["Ag", "6g", 0.234, 0.4831, 0.7465], ["Bi", "1b", 0, 0, 0.5], ["Bi", "2d", "1/3", "2/3", 0.2315], ["O", "6g", 0.0756, 0.1715, 0.7032], ["O", "6g", 0.1564, 0.4646, 0.0556], ["O", "6g", 0.1835, 0.6742, 0.4451]], "relaxed_in": "r²SCAN", "starting_structure": "a measured one from the Crystallography Open Database"}, "ground_state": {"method": "r²SCAN", "program": "our DFT code", "energy_above_hull_meV_per_atom": 0, "magnetic_order": "none"}, "notes_on_the_results": {"notes": ["The remaining notes are on the crystal's structure and ground state.", "The ground state's band edges weren't searched for again with spin–orbit coupling, so its gap with that may be too wide."]}, "run_times": {"this_property": ["Our DFT code, r²SCAN single point with Bader charges (46 atoms, 72 k-points): 39 s on 16 vCPUs (AMD EPYC)."]}}